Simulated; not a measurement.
{"formula": "MnWO4", "space_group": "I-4m2", "property": "electric field gradients and quadrupole couplings", "method": {"name": "r²SCAN+U (U = 1.7 eV on Mn and 3 eV on W)", "program": "dft", "known_error": "In our tests on 74 crystals, none a known magnet or with a U, 83 quadrupole couplings lay typically 10% from the measured ones, but small ones can be far off, and in four salts with nearly degenerate d orbitals Fe's Mössbauer splittings were mostly 1.6 to 3 times too large."}, "notes": ["The gradients are for atoms at rest. Vzz is the tensor's principal value of largest size. A coupling is the size of eQVzz/h, for the isotope's tabulated quadrupole moment Q (Stone, IAEA, INDC(NDS)-0833, 2021). A site's number counts its element's sites in the structure's order.", "Spin–orbit coupling is left out, which can move the gradients at and beside W. In our tests it moved some heavy elements' by next to nothing, and Bi's in Bi₂Se₃ by over half.", "We haven't compared a gradient at W with measurement, so the known error doesn't cover it.", "The gradients are those of the magnetic state, whose order, uneven filling of the orbitals or slight distortion can give a site a gradient or an asymmetry that the structure's symmetry forbids. Where it makes a site's atoms differ, the largest is given. An NQR line leaves out the hyperfine field of that order, which would split it.", "The remaining notes are on the crystal's structure and ground state.", "r²SCAN+U can choose the wrong magnetic order, or give one to a crystal that really has none."], "caution": "Some of these results are doubtful; see the notes after them.", "values": {"sites": {"Mn": {"Vzz_1e21_V_per_m2": 6.17, "asymmetry": 0.0, "Vzz_axis": "along c", "isotope": "55Mn", "quadrupole_coupling_size_MHz": 49.2, "highest_NQR_line_MHz": 14.8}, "W": {"Vzz_1e21_V_per_m2": -24.2, "asymmetry": 0.0}, "O1": {"Vzz_1e21_V_per_m2": 4.38, "asymmetry": 0.42, "isotope": "17O", "quadrupole_coupling_size_MHz": 2.71, "highest_NQR_line_MHz": 0.787}, "O2": {"Vzz_1e21_V_per_m2": 0.84, "asymmetry": 0.14, "isotope": "17O", "quadrupole_coupling_size_MHz": 0.519, "highest_NQR_line_MHz": 0.155}}}, "structure": {"cell": {"a": 3.816, "c": 11.004}, "sites": [["Mn", "2a", 0, 0, 0], ["W", "2c", 0, 0.5, 0.25], ["O", "4e", 0, 0, 0.2393], ["O", "4f", 0, 0.5, 0.0778]], "relaxed_in": "r²SCAN+U (U = 1.7 eV on Mn and 3 eV on W)", "starting_structure": "a calculated one from the Alexandria database"}, "ground_state": {"method": "r²SCAN+U", "program": "dft", "energy_above_hull_meV_per_atom": 123, "magnetic_order": "antiferromagnetic"}, "notes_on_the_results": {"notes": ["By Löwdin's projections, Mn's d orbitals hold 5.21 electrons, and dxy + dx²−y² − (dxz + dyz)/2 − dz² is +0.02, with z along the axis of Vzz. These counts move charge from anions to cations, so they compare only between sites with like neighbours, and to about 0.03 electron. A positive imbalance makes Vzz more positive, but uneven p orbitals, which aren't counted, often outweigh it.", "At W, O1 and O2, a coarser mesh of k-points may change the gradient by up to a quarter, or by 0.04 × 10²¹ V/m² where it is small.", "The remaining notes are on the crystal's structure and ground state.", "The crystal lies 123 meV per atom above another structure of this formula, a measured one (COD 9013908) in space group P2/c.", "The electrons with a U may settle in several states, and this is the lowest that a search found in this cell.", "The crystal comes out as a metal with its U, which suits insulators: a U favours moments, and an order of charges or orbitals that would open a gap can be missed."]}, "run_times": {"this_property": ["r²SCAN+U single point with electric field gradients, 2 runs (12 atoms, spin-polarised): 64 s (1,152 k-points) and 68 s (640 k-points) on 16 vCPUs (Intel Xeon).", "r²SCAN+U single point (12 atoms, 600 k-points, spin-polarised): 64 s on 16 vCPUs (Intel Xeon).", "Together these used 52 vCPU-minutes."]}}